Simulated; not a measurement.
{"property": "formation energy and charge levels of a defect in a 2D semiconductor or insulator", "host": "monolayer WSe₂ (2H)", "formula": "WSe2", "defect": "Zr on a site of W beside O on a site of Se", "symbol": "Zr_W–O_Se", "series": ["Atoms on a site of W, beside O on a site of Se, in monolayer WSe₂, with what is put in changing", "Monolayers with Zr on the site of a cation beside O on the site of an anion, with the host changing"], "method": "Plane-wave PAW DFT in our DFT code, on a free-standing monolayer that repeats only in its plane, with no symmetry and no vibrations. r²SCAN+rVV10 made 66 rough relaxations in a cell of 48 sites at one k-point, from different sites, remade bonds, random moves and net spins, and from the lowest neutral shapes among 120 relaxations in the learned potential PET-MAD and in another. r²SCAN+rVV10 relaxed the lowest few at each charge in the main cell of 108 sites at Γ, and HSE06, which has no dispersion here, relaxed the lowest few of those, and each charge's shape at the next. r²SCAN+rVV10 also tried HSE06's lowest. rev-vdW-DF2 relaxed only r²SCAN+rVV10's lowest, or failing that HSE06's. Each of these three functionals has its own lattice, which is held. Forces were brought under 0.025 eV/Å. The charges from −2 to +2 were tried. The screened hybrid is a single point on HSE06's structure. It is r²SCAN with a share of exact exchange that follows the sheet's calculated screening, from 6% at short range to 100% at long range. Spin–orbit coupling is only in the values that name it, which are single points with any moment along the normal. Each listed charge's lowest state in the main cell was tested by our DFT code's search for lower electronic states. A charged cell is corrected to a lone defect by our own form of the dielectric-slab correction (after Komsa and others, Phys. Rev. X 4, 031044), with r²SCAN+rVV10's static polarisabilities and the far atoms' potentials.", "lab_check_and_known_error": "This kind missed its lab check for levels, sites and ionisation energies, and passed it for the type of doping. The levels were measured by tunnelling in Mo and W dichalcogenides on substrates, while these sheets are free, and are themselves uncertain by 0.1 to 0.35 eV. With spin–orbit shifts added, HSE06's one-electron levels missed 21 measured depths by 0.30 eV on average (14% of the gap, against a mark of 10%), mostly by being shallower, and ordered 87% of clearly different pairs rightly. Its charge transition levels missed 12 by 0.29 eV (15%), the screened hybrid's by 0.27 (14%), and both ordered only 55% rightly. HSE06 had the measured type of doping in 24 of 26 cases, and the site, shape or spin in 10 of 14, some of them measured on thicker crystals, and two hosts' ionisation energies missed by 3% on average. Before doubtful measurements were set aside those were 25 of 29, 10 of 15 and, for three hosts, 6%. No formation energy was checked against a measurement. In r²SCAN+rVV10, and mostly in Mo and W dichalcogenides, a cell about twice as large moved formation energies and levels by 0.02 eV on average (under 1% of the mean energy or gap), though a shallow carrier's can move by 0.2. In that functional VASP repeated 49 formation energies to 0.02 eV on average (0.7% of their mean size), and 99 levels to under 0.01 eV (0.3% of the gap). In 59 cases from across this kind, a search with three times the starts found an HSE06 state that was over 0.1 eV lower (4% of a typical gap) at 10 of 195 charges, by up to 0.85 eV, though at none in a Mo or W dichalcogenide.", "definitions": "A defect counts as named while its guests stay near their sites and no other atom leaves its own by most of a bond. Other defects of the same atoms, such as swaps, weren't searched in full. Charge transition levels are thermodynamic, between the lowest shapes and spins found at each charge, and include the weakly screened energy of charging a sheet in vacuum. Of the band gaps, only the screened hybrid's and G₀W₀'s have that energy too, so a level just beyond another method's edge (a negative depth) can be inside a free sheet's gap. The screened hybrid's depths can be a few tenths of an eV too large, as its gap is mostly wider than G₀W₀'s and lacks spin–orbit coupling. A substrate or a dielectric would narrow the gap, and make donors and acceptors shallower. A carrier spreads over the cell if its mean weight on the outer half of the atoms is over 60% of that on all. A charge that is only such a carrier isn't counted, and a method that doesn't hold a charge has no value for its levels. A defect that is positive at mid-gap acts as a donor, and one that is negative as an acceptor, while a neutral one may still be a deep trap. There two charges are given where a level lies within 0.1 eV, and a neutral defect's spread carrier counts as given up. The screening length is 2π times the in-plane polarisability. One-electron levels are Kohn–Sham eigenvalues above that method's valence band, aligned by the far atoms with no charge correction. They're among the ten bands on either side of the last filled one, less those that spread over the cell. Without spin or spin–orbit coupling each holds two electrons. HSE06's solid reservoirs have r²SCAN+rVV10's cells, which are scaled to its own minimum unless they hold layers, chains or molecules. In a limit that is rich in one of the host's elements, the monolayer sets the other's, and no further compound is considered. A method in which the monolayer is unstable against its elements has no such limits. Heights count from the bent sheet, and nearest atoms are in Å from the defect's middle, with z along the normal. Moments are Hirshfeld's. A small v is a vacancy.", "notes": ["Zr_W–O_Se(+1) has another spin within 0.05 eV in HSE06, so its spin is undecided.", "Zr_W–O_Se(0) has another spin within 0.05 eV in HSE06, so its spin is undecided.", "Zr_W–O_Se(0) has opposed moments in HSE06, which favours them, so it may be a broken-symmetry stand-in for the true spin state. Its largest moment is 0.3 μB there, and 0.0 in r²SCAN+rVV10, where a search found a state only 2 meV lower, probably with moments.", "In HSE06 the level to the charge +2 lies well inside the valence band, and isn't listed.", "In the screened hybrid the charge +1 is stable over less than 0.15 eV, which is within the method's error."], "host_values": {"lattice_constants_Å": {"HSE06": [3.287], "r²SCAN+rVV10": [3.299], "rev-vdW-DF2": [3.304]}, "bonds_in_HSE06_Å": {"W–Se": [2.52]}, "band_gap_eV": {"HSE06": 2.08, "screened hybrid": 2.58, "r²SCAN+rVV10": 1.7, "rev-vdW-DF2": 1.6, "r²SCAN+rVV10 with spin–orbit coupling": 1.41, "G₀W₀ from r²SCAN, on HSE06's structure": 2.35}, "valence_band_from_the_vacuum_eV": {"HSE06": -5.47, "screened hybrid": -5.77, "r²SCAN+rVV10": -5.34, "rev-vdW-DF2": -5.31, "r²SCAN+rVV10 with spin–orbit coupling": -5.09}, "static_screening_length_in_r²SCAN+rVV10_Å": 44.1, "formation_energy_eV_per_formula_unit": {"HSE06": -1.94, "r²SCAN+rVV10": -1.62, "rev-vdW-DF2": -1.48}}, "formation_energy_when_neutral_eV": {"from hcp Zr, O₂ gas, bcc W and solid Se (P3_121)": {"HSE06": -2.86, "r²SCAN+rVV10": -3.43, "rev-vdW-DF2": -3.26}, "on the two limits": "They are lower bounds, since a guest's own compounds with the host's elements may form first, which can raise them by several eV.", "W-rich, with Zr from hcp Zr and O from O₂ gas": {"HSE06": -3.83, "r²SCAN+rVV10": -4.24, "rev-vdW-DF2": -4.0}, "Se-rich, with Zr from hcp Zr and O from O₂ gas": {"HSE06": -4.81, "r²SCAN+rVV10": -5.05, "rev-vdW-DF2": -4.74}}, "energy_to_part_it_into_its_two_neutral_defects_eV": {"HSE06": 0.52, "r²SCAN+rVV10": 0.49, "rev-vdW-DF2": 0.5}, "charge_with_the_Fermi_level_at_mid_gap": {"HSE06": "-1", "screened hybrid": "-1", "r²SCAN+rVV10": "-1", "rev-vdW-DF2": "-1"}, "charges_stable_within_the_gap": {"HSE06": [0, -1, -2], "screened hybrid": [1, 0, -1, -2]}, "charge_transition_levels": [{"transition": "(+1/0)", "caution": "Some of these results are doubtful; see the notes after them.", "from_the_vacuum_eV": {"HSE06": -5.63, "screened hybrid": -5.63, "r²SCAN+rVV10": -5.56}, "above_the_valence_band_eV": {"HSE06": -0.15, "screened hybrid": 0.14, "r²SCAN+rVV10": -0.22}, "below_the_conduction_band_eV": {"HSE06": 2.23, "screened hybrid": 2.44, "r²SCAN+rVV10": 1.92}, "notes_on_the_results": {"caution": ["The defect overlaps its images, so this value depends on the cell's size. In r²SCAN+rVV10 it moves by -0.16 eV from Γ to the zone's boundary."]}}, {"transition": "(0/-1)", "from_the_vacuum_eV": {"HSE06": -4.79, "screened hybrid": -4.8, "r²SCAN+rVV10": -4.79, "rev-vdW-DF2": -4.79, "r²SCAN+rVV10 with spin–orbit coupling": -4.72}, "above_the_valence_band_eV": {"HSE06": 0.69, "screened hybrid": 0.97, "r²SCAN+rVV10": 0.55, "rev-vdW-DF2": 0.52, "r²SCAN+rVV10 with spin–orbit coupling": 0.37}, "below_the_conduction_band_eV": {"HSE06": 1.39, "screened hybrid": 1.61, "r²SCAN+rVV10": 1.15, "rev-vdW-DF2": 1.08, "r²SCAN+rVV10 with spin–orbit coupling": 1.04}}, {"transition": "(-1/-2)", "from_the_vacuum_eV": {"HSE06": -3.81, "screened hybrid": -3.82, "r²SCAN+rVV10": -3.8, "rev-vdW-DF2": -3.86, "r²SCAN+rVV10 with spin–orbit coupling": -3.78}, "above_the_valence_band_eV": {"HSE06": 1.67, "screened hybrid": 1.95, "r²SCAN+rVV10": 1.54, "rev-vdW-DF2": 1.46, "r²SCAN+rVV10 with spin–orbit coupling": 1.31}, "below_the_conduction_band_eV": {"HSE06": 0.41, "screened hybrid": 0.63, "r²SCAN+rVV10": 0.16, "rev-vdW-DF2": 0.14, "r²SCAN+rVV10 with spin–orbit coupling": 0.1}}], "agreement_of_the_methods": "HSE06, r²SCAN+rVV10 and rev-vdW-DF2 agree on the sign of the formation energy from the elements, and span 0.57 eV, or 17% of the largest. HSE06, screened hybrid, r²SCAN+rVV10 and rev-vdW-DF2 agree on its charge at mid-gap. From the vacuum, the 3 functionals' (+1/0) levels span 0.07 eV, or 3% of HSE06's gap. From the vacuum, the 4 functionals' (0/-1) levels span 0.01 eV, or 0% of HSE06's gap. From the vacuum, the 4 functionals' (-1/-2) levels span 0.06 eV, or 3% of HSE06's gap.", "states": [{"charge": 1, "method": "HSE06", "net_spin_μB": 1, "structure": "One Zr lies 0.05 Å along the normal and 0.17 Å sideways from a site of W, with 1 O at 2.08 Å, 5 Se at 2.65 (×2), 2.67 (×2) and 2.70 Å and 6 W at 3.18 (×2), 3.37 (×2) and 3.51 (×2) Å. One O lies 0.73 Å inwards and 0.17 Å sideways from a site of Se, with 2 W at 2.05 Å and 1 Zr at 2.08 Å. The two sites are 2.52 Å apart. The Zr and the O are 2.09 Å apart.", "largest_moments_μB": ["W 0.29", "W 0.29", "W -0.28", "W -0.28", "W 0.24", "W 0.24", "Zr 0.14"], "Bader_charges_e": ["Zr +1.95", "O -1.21"], "one_electron_levels_in_the_gap_eV": {"HSE06": ["0.60: up, empty, 56% on W, 32% on Se, 10% on Zr", "1.82: up, empty, 74% on W, 24% on Se", "0.40: down, empty, 62% on W, 27% on Se, 8% on Zr", "0.54: down, empty, 50% on W, 33% on Se, 13% on Zr"]}, "charge_correction_eV": 0.7, "nearest_atoms": ["Zr 0.00 -0.95 0.00", "O 0.00 0.95 0.86", "W -1.56 1.82 -0.15", "W 1.56 1.82 -0.15", "Se 1.73 -2.09 1.66", "Se -1.73 -2.09 1.66", "Se 1.72 -2.12 -1.67", "Se -1.72 -2.12 -1.67", "Se 0.00 0.91 -1.96", "Se 3.16 0.81 1.58", "Se -3.16 0.81 1.58", "Se -1.60 3.62 1.59", "Se 1.61 3.62 1.59", "W 3.36 -1.14 -0.02", "W -3.36 -1.14 -0.02", "W 1.71 -4.01 0.01", "W -1.71 -4.01 0.01", "W 0.00 4.59 -0.09"], "next_states_found": [{"higher_by_eV": {"HSE06": 0.01}, "net_spin_μB": 3, "structure": "One Zr lies 0.16 Å sideways from a site of W, with 1 O at 2.10 Å, 5 Se at 2.66 (×4) and 2.70 Å and 6 W at 3.19 (×2), 3.37 (×2) and 3.50 (×2) Å. One O lies 0.72 Å inwards and 0.17 Å sideways from a site of Se, with 2 W at 2.05 Å and 1 Zr at 2.10 Å. The two sites are 2.52 Å apart. The Zr and the O are 2.11 Å apart."}]}, {"charge": 0, "method": "HSE06", "net_spin_μB": 0, "structure": "One Zr lies 0.17 Å sideways from a site of W, with 1 O at 2.09 Å, 5 Se at 2.65 (×2) and 2.67 (×3) Å and 6 W at 3.11, 3.18, 3.28, 3.40, 3.48 and 3.52 Å. One O lies 0.72 Å inwards and 0.16 Å sideways from a site of Se, with 2 W at 2.03 and 2.06 Å and 1 Zr at 2.09 Å. The two sites are 2.52 Å apart. The Zr and the O are 2.10 Å apart.", "largest_moments_μB": ["W 0.32", "W -0.29", "W -0.26", "W 0.26", "W 0.05"], "Bader_charges_e": ["Zr +1.93", "O -1.21"], "one_electron_levels_in_the_gap_eV": {"HSE06": ["0.62: up, empty, 54% on W, 31% on Se, 11% on Zr", "0.72: down, empty, 55% on W, 33% on Se, 10% on Zr"], "r²SCAN+rVV10 with spin–orbit coupling": ["0.06 (×2): filled", "0.12 (×2): empty"]}, "nearest_atoms": ["Zr -0.03 -0.95 -0.03", "O 0.03 0.95 0.87", "W 1.55 1.81 -0.15", "W -1.57 1.76 -0.14", "Se 1.72 -2.07 1.64", "Se -1.71 -2.08 1.66", "Se 1.73 -2.11 -1.67", "Se -1.71 -2.12 -1.70", "Se 0.00 0.91 -1.97", "Se 3.17 0.81 1.57", "Se -3.18 0.82 1.59", "Se 1.61 3.62 1.59", "Se -1.60 3.60 1.58", "W -3.31 -1.09 -0.04", "W -1.71 -4.00 0.00", "W 1.72 -4.00 0.00", "W 3.37 -1.14 -0.03", "W 0.01 4.60 -0.08"], "next_states_found": [{"higher_by_eV": {"HSE06": 0.02}, "net_spin_μB": 2, "structure": "One Zr lies 0.16 Å sideways from a site of W, with 1 O at 2.10 Å, 5 Se at 2.65 (×2) and 2.67 (×3) Å and 6 W at 3.11, 3.18, 3.28, 3.40, 3.48 and 3.52 Å. One O lies 0.71 Å inwards and 0.16 Å sideways from a site of Se, with 2 W at 2.03 and 2.06 Å and 1 Zr at 2.10 Å. The two sites are 2.52 Å apart. The Zr and the O are 2.11 Å apart."}]}, {"charge": -1, "method": "HSE06", "net_spin_μB": 1, "structure": "One Zr lies 0.17 Å sideways from a site of W, with 1 O at 2.09 Å, 5 Se at 2.66 Å and 6 W at 3.11 (×2), 3.32 (×2) and 3.50 (×2) Å. One O lies 0.70 Å inwards and 0.15 Å sideways from a site of Se, with 2 W at 2.04 Å and 1 Zr at 2.09 Å. The two sites are 2.52 Å apart. The Zr and the O are 2.08 Å apart.", "largest_moments_μB": ["W 0.30", "W 0.30", "Zr 0.10"], "Bader_charges_e": ["Zr +1.90", "O -1.21"], "one_electron_levels_in_the_gap_eV": {"HSE06": ["0.16: up, filled, 50% on W, 34% on Se, 12% on Zr, 5% on O", "0.17: down, filled, 62% on W, 29% on Se, 7% on Zr", "0.90: down, empty, 53% on W, 35% on Se, 9% on Zr"], "r²SCAN+rVV10 with spin–orbit coupling": ["0.01: filled", "0.12: filled", "0.33: empty"]}, "charge_correction_eV": 0.77, "nearest_atoms": ["Zr 0.00 -0.93 -0.04", "O 0.00 0.93 0.88", "W -1.56 1.76 -0.14", "W 1.56 1.76 -0.14", "Se 1.70 -2.07 1.65", "Se -1.70 -2.07 1.65", "Se 1.71 -2.11 -1.70", "Se -1.71 -2.11 -1.70", "Se 0.00 0.89 -1.97", "Se 3.18 0.82 1.59", "Se -3.18 0.82 1.59", "Se 1.60 3.60 1.58", "Se -1.60 3.60 1.58", "W 3.31 -1.10 -0.04", "W -3.31 -1.10 -0.04", "W 1.71 -3.99 0.00", "W -1.71 -3.99 0.00", "W 0.00 4.59 -0.08"]}, {"charge": -2, "method": "HSE06", "net_spin_μB": 0, "structure": "One Zr lies 0.12 Å sideways from a site of W, with 1 O at 2.14 Å, 5 Se at 2.63 (×2) and 2.65 (×3) Å and 6 W at 3.14 (×2), 3.31 (×2) and 3.42 (×2) Å. One O lies 0.70 Å inwards and 0.13 Å sideways from a site of Se, with 2 W at 2.04 Å and 1 Zr at 2.14 Å. The two sites are 2.52 Å apart. The Zr and the O are 2.13 Å apart.", "Bader_charges_e": ["Zr +1.88", "O -1.21"], "one_electron_levels_in_the_gap_eV": {"HSE06": ["0.23 (×2): filled, 64% on W, 29% on Se, 6% on Zr", "0.43: filled, 50% on W, 35% on Se, 11% on Zr"], "r²SCAN+rVV10 with spin–orbit coupling": ["0.20 (×2): filled", "0.27 (×2): filled"]}, "charge_correction_eV": 3.04, "nearest_atoms": ["Zr 0.00 -0.95 -0.08", "O 0.00 0.95 0.89", "W -1.55 1.78 -0.14", "W 1.55 1.78 -0.14", "Se 1.68 -2.02 1.66", "Se -1.68 -2.02 1.66", "Se 1.70 -2.08 -1.74", "Se -1.71 -2.08 -1.74", "Se 0.00 0.91 -1.97", "Se 3.17 0.84 1.57", "Se -3.17 0.84 1.58", "Se -1.60 3.62 1.59", "Se 1.61 3.62 1.59", "W 3.31 -1.08 -0.05", "W -3.31 -1.08 -0.05", "W 1.66 -3.95 -0.01", "W -1.66 -3.95 -0.01", "W 0.00 4.62 -0.07"]}], "run_times": ["r²SCAN+rVV10 single point in our DFT code (48 atoms): 18 s on 4 vCPUs (AMD EPYC).", "r²SCAN+rVV10 rough relaxations of the search, up to eight in turn, in our DFT code, 15 runs (48 atoms): 53 to 2,373 s each on 4 vCPUs (AMD EPYC, Intel Xeon).", "relaxations with a learned potential, and not DFT (48 atoms): 8 s on one shared H100.", "relaxations with the learned potential PET-MAD, and not DFT (48 atoms): 112 s on 16 vCPUs (AMD EPYC).", "r²SCAN+rVV10 single point in our DFT code, 6 runs (108 atoms): 37 to 85 s each on 16 vCPUs (AMD EPYC).", "r²SCAN+rVV10 relaxation in our DFT code, 8 runs (108 atoms): 69 to 451 s each on 16 vCPUs (AMD EPYC, Intel Xeon).", "HSE06 single point in our DFT code (108 atoms): 17 s on one H200.", "HSE06 relaxation in our DFT code, 8 runs (108 atoms): 16 to 30 s each on one H200.", "HSE06 relaxation in our DFT code (108 atoms): 24 s on one H100.", "HSE06 search for a lower electronic state in our DFT code, 2 runs (108 atoms): 61 to 152 s each on one H100.", "screened hybrid single point in our DFT code (108 atoms): 36 s on one H200.", "screened hybrid single point with a search for a lower electronic state in our DFT code, 2 runs (108 atoms): 67 to 149 s each on one H100.", "rev-vdW-DF2 single point in our DFT code (108 atoms): 42 s on 16 vCPUs (AMD EPYC).", "rev-vdW-DF2 relaxation with a search for a lower electronic state in our DFT code, 5 runs (108 atoms): 66 to 311 s each on 16 vCPUs (AMD EPYC).", "HSE06 search for a lower electronic state in our DFT code, 3 runs (108 atoms): 57 to 78 s each on one H200.", "r²SCAN+rVV10 search for a lower electronic state in our DFT code, 4 runs (108 atoms): 311 to 1,242 s each on 16 vCPUs (AMD EPYC).", "r²SCAN+rVV10 spin–orbit single point in our DFT code (108 atoms): 15 s on one H200.", "r²SCAN+rVV10 spin–orbit single point with a search for a lower electronic state in our DFT code, 4 runs (108 atoms): 25 to 69 s each on one H200.", "screened hybrid single point with a search for a lower electronic state in our DFT code, 3 runs (108 atoms): 65 to 146 s each on one H200."]}